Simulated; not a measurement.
{"formula": "Sr2ScSbO6", "space_group": "C2/m", "property": "band gap under pressure", "method": {"name": "r²SCAN, from cells of slightly less and more volume with the shape and atoms relaxed, at 0 K", "program": "dft", "known_error": "In our tests of r²SCAN on nine mostly stiff crystals without moments, the gap's dE/d ln V was on average 1.0 eV from the measured one and its dE/dP 7 meV per GPa, though a soft crystal's error per GPa can be many times that."}, "notes": ["The slopes leave out spin–orbit coupling, which can change them.", "The remaining notes are on the crystal's structure and ground state.", "The gap in r²SCAN is typically 20 to 30% too narrow, by our tests."], "caution": "Some of these results are doubtful; see the notes after them.", "structure": {"cell": {"a": 9.837, "b": 5.686, "c": 5.719, "beta": 125.42}, "sites": [["Sr", "4i", 0.2495, 0, 0.7449], ["Sc", "2a", 0, 0, 0], ["Sb", "2d", 0, 0.5, 0.5], ["O", "4i", 0.2569, 0, 0.1962], ["O", "8j", 0.0323, 0.2556, 0.2897]], "relaxed_in": "r²SCAN", "starting_structure": "a calculated one from the Open Quantum Materials Database"}, "values": {"gap_slope_with_pressure_meV_per_GPa": 50.6, "gap_slope_with_log_volume_eV": -8.04, "least_direct_gap_slope_with_log_volume_eV": -8.03, "hydrostatic_bulk_modulus_GPa": 159}, "ground_state": {"method": "r²SCAN", "program": "dft", "energy_above_hull_meV_per_atom": 0, "band_gap_eV": 4.45, "band_gap_with_spin_orbit_eV": 4.45, "magnetic_order": "none"}, "notes_on_the_results": {"notes": ["With 2% less and more volume (steps of 0.02 in ln V), and the shape and atoms relaxed, the pressure changes by +3.32 and −3.03 GPa, which is a bulk modulus of 159 GPa. Each 1% of volume changes a by 0.34%, b by 0.35% and c by 0.29%, and the angles too.", "The r²SCAN gap changes by +162 meV when squeezed and by −160 meV when stretched, so dE/d ln V is −8.04 eV and dE/dP is 50.6 meV per GPa.", "The gap stays direct, so the least direct gap has nearly the same slope.", "Its elastic constants didn't settle whether the structure is mechanically stable, and these results are for it with its symmetry kept."]}, "run_times": {"this_property": ["r²SCAN relaxation in a fixed cell, 7 runs (10 atoms, 300 k-points): from 7 s (1 step) to 15 s (3 steps) on 16 vCPUs (AMD EPYC), summing to 84 s.", "r²SCAN single point with band energies, 3 runs (10 atoms, 4×4×4 k-mesh, bands at 74 k-points): 10 to 11 s each on 4 vCPUs (AMD EPYC), summing to 31 s.", "Together these used 24 vCPU-minutes."]}}